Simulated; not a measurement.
{"formula": "Nb3WMo6", "space_group": "P2_1/m", "property": "electric field gradients and quadrupole couplings", "method": {"name": "r²SCAN", "program": "dft", "known_error": "In our tests on 74 crystals, 83 quadrupole couplings of various elements lay typically 10% from the measured ones, and within 25% four times in five, though small ones can be far off."}, "notes": ["Spin–orbit coupling is left out, which can move the gradients at and beside W. In our tests it moved some heavy elements' by next to nothing, and Bi's in Bi₂Se₃ by over half."], "caution": "Some of these results are doubtful; see the notes after them.", "structure": {"cell": {"a": 7.826, "b": 4.515, "c": 9.575, "beta": 105.7}, "sites": [["Nb", "2e", 0.0508, 0.25, 0.4001], ["Nb", "2e", 0.2514, 0.25, 0.9981], ["Nb", "2e", 0.8484, 0.25, 0.8005], ["W", "2e", 0.4505, 0.25, 0.5989], ["Mo", "2e", 0.1546, 0.25, 0.6985], ["Mo", "2e", 0.3555, 0.25, 0.3022], ["Mo", "2e", 0.5468, 0.25, 0.8987], ["Mo", "2e", 0.6488, 0.25, 0.2025], ["Mo", "2e", 0.7454, 0.25, 0.4988], ["Mo", "2e", 0.9475, 0.25, 0.1017]], "relaxed_in": "r²SCAN", "starting_structure": "a calculated one from the Alexandria database"}, "values": {"sites": null}, "ground_state": {"method": "r²SCAN", "program": "dft", "energy_above_hull_meV_per_atom": 11, "magnetic_order": "none"}, "notes_on_the_results": {"notes": ["The gradients are for atoms at rest. Vzz is the tensor's principal value of largest size, in 10²¹ V/m², and η its asymmetry. C_Q is the size of eQVzz/h, for ⁹³Nb, which has spin 9/2 and Q = −320 mb (Stone, IAEA, INDC(NDS)-0833, 2021). A site's number counts its element's sites in the structure's order. None is given as a value, since a gradient at Nb didn't settle.", "At Nb1, Vzz = +1.39 at 58° to its shortest bond (to Mo) and η = 0.08, so ⁹³Nb has C_Q = 10.7 MHz and its highest NQR line at 1.79 MHz.", "The gradient at Nb2 didn't settle, since its Vzz of about +0.06 changes by 0.06 on a coarser mesh of k-points.", "At Nb3, Vzz = +0.56 at 58° to its shortest bond (to Mo) and η = 0.41, so ⁹³Nb has C_Q = 4.36 MHz and its highest NQR line at 0.716 MHz. A coarser mesh of k-points changes it by 15%.", "By Löwdin's projections, Nb1's d orbitals hold 4.27 electrons, and dxy + dx²−y² − (dxz + dyz)/2 − dz² is +0.02, with z along the axis of Vzz; Nb3's d orbitals hold 4.26 electrons, and dxy + dx²−y² − (dxz + dyz)/2 − dz² is +0.01, with z along the axis of Vzz. These counts move charge from anions to cations, so they compare only between sites with like neighbours, and to about 0.03 electron. A positive imbalance makes Vzz more positive, but uneven p orbitals, which aren't counted, often outweigh it.", "Vzz at other sites: W −4.72, Mo1 +1.29, Mo2 +0.50, Mo3 −1.51, Mo4 −0.96, Mo5 +0.28, Mo6 −0.83 (with η = 0.94, so of unsure sign). Vzz at Mo5 is unsure, since it changes much with the k-points.", "At another element's site that isn't called unsure, a coarser mesh of k-points may change the gradient by up to a quarter, or by 0.04 × 10²¹ V/m² where it is small."]}, "run_times": {"this_property": ["r²SCAN single point with electric field gradients, 2 runs (20 atoms): 25 s (280 k-points) and 43 s (576 k-points) on 16 vCPUs (AMD EPYC).", "r²SCAN single point (20 atoms, 280 k-points): 33 s on 16 vCPUs (AMD EPYC).", "Together these used 27 vCPU-minutes."]}}